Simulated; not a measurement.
{"formula": "Sc4SiC2S", "space_group": "P-6m2", "property": "relaxed structure and formation energy", "method": {"name": "r²SCAN", "program": "dft", "known_error": "On alloys and other crystals with few anions or none in our tests, it missed measured formation enthalpies by 0.05 eV per atom and volumes by 1.5% on average. Its competing phases and elements may have used any of our builds. Put on one zero, their energies agreed within 0.13 meV per atom in nine of ten, but about one magnetic run in fifty ended in another state."}, "notes": ["A learned potential took the relaxation's first steps, and DFT finished it. No distortion of lower symmetry was looked for, except any that an order of spins or orbitals brings, so the crystal may be unstable against one.", "The hull is built from a list of measured and predicted phases of these elements, in the same method. Most of those were relaxed by a learned potential and then loosely by DFT, which in a few left the potential's cell as it was.", "In our tests the cohesive energies of 22 transition metals missed by 0.4 eV per atom on average, and a compound carries its elements' errors in proportion.", "The states at the Fermi level are averaged over about 0.1 eV.", "A label such as Sc1 counts that element's sites, in the structure's order.", "Our list of phases has no other structure of this formula, so none was compared."], "structure": {"cell": {"a": 3.379, "c": 12.912}, "sites": [["Sc", "2g", 0, 0, 0.3626], ["Sc", "2h", "1/3", "2/3", 0.1723], ["Si", "1a", 0, 0, 0], ["C", "2i", "2/3", "1/3", 0.2667], ["S", "1d", "1/3", "2/3", 0.5]], "relaxed_in": "r²SCAN", "before_relaxation": {"source": "a calculated one from the Open Quantum Materials Database", "space_group": "P-6m2", "cell": {"a": 3.378, "c": 12.926}, "sites": [["Sc", "2g", 0, 0, 0.3621], ["Sc", "2h", "1/3", "2/3", 0.1714], ["Si", "1a", 0, 0, 0], ["C", "2i", "2/3", "1/3", 0.2657], ["S", "1d", "1/3", "2/3", 0.5]]}}, "values": {"formation_energy_eV_per_atom": -1.073, "energy_above_hull_meV_per_atom": 71, "cohesive_energy_eV_per_atom": 5.94, "band_gap_eV": 0.0, "states_at_fermi_level_per_eV_per_atom": 0.09, "unenhanced_sommerfeld_coefficient_mJ_per_K2_per_mol_of_atoms": 0.2, "density_g_per_cm3": 3.43, "volume_Å3_per_atom": 15.96, "magnetic_order": "none", "dimensions_of_bonding": 3, "is_polar": false, "nearest_neighbours_Å": {"Sc–C": 2.3, "Sc–S": 2.64, "Sc–Si": 2.96}, "neighbours": {"Sc1": "3 C at 2.31 Å, 3 S at 2.64 Å and 10 Sc (3 at 3.14, 6 at 3.38 and 1 at 3.55 Å) [ScC₃S₃ octahedron, angles 80 to 94°]", "Sc2": "3 C at 2.30 Å, 3 Si at 2.96 Å and 9 Sc (3 at 3.14 and 6 at 3.38 Å)", "Si": "6 Sc at 2.96 Å", "C": "6 Sc (3 at 2.30 and 3 at 2.31 Å)", "S": "6 Sc at 2.64 Å"}, "shortest_distances_of_other_pairs_Å": {"Si–Si": 3.38}, "lowest_mixture_of_other_formulas": [{"formula": "Sc2CS", "space_group": "R-3m", "share_of_atoms": 0.5, "formation_energy_eV_per_atom": -1.551, "structure_is_from": "Alexandria"}, {"formula": "ScSi", "space_group": "Cmcm", "share_of_atoms": 0.2, "formation_energy_eV_per_atom": -0.87, "structure_is_from": "the Materials Project"}, {"formula": "Sc3C4", "space_group": "P4/mnc", "share_of_atoms": 0.175, "formation_energy_eV_per_atom": -0.554, "structure_is_from": "the Materials Project"}, {"formula": "Sc3SiC", "space_group": "Pm-3m", "share_of_atoms": 0.125, "formation_energy_eV_per_atom": -0.78, "structure_is_by_analogy": true}], "energy_above_that_mixture_meV_per_atom": 71}, "notes_on_the_results": {"notes": ["Through its 3 C and 3 S, Sc1 shares a face with 1 Sc, edges with 9 Sc, and corners with 9 Sc (Sc–C/S–Sc 137 to 180°). Through its 3 C, Sc2 shares edges with 3 Sc, and corners with 9 Sc (Sc–C–Sc 95 to 180°). That count leaves out Si.", "The formation energy is relative to hcp Sc (ferromagnetic in r²SCAN, unlike the real metal; the moments lower that metal by about 40 meV per Sc atom), diamond Si, graphite and orthorhombic S₈.", "No lower state came from starting with parallel spins."]}, "run_times": {"relaxation_and_ground_state": ["The learned potential PET-MAD, first guess at the structure, which DFT may not use (8 atoms): 16 s on 4 vCPUs (AMD EPYC).", "r²SCAN single point, 5 runs (8 atoms): from 10 s (363 k-points, light settings) to 19 s (900 k-points) on 4 vCPUs (AMD EPYC), summing to 68 s.", "r²SCAN relaxation (8 atoms, 363 k-points, 5 steps): 17 s on 4 vCPUs (AMD EPYC).", "r²SCAN single point with band energies (8 atoms, 432 k-points, bands at 144 k-points): 18 s on 4 vCPUs (AMD EPYC).", "Together these used 7.9 vCPU-minutes."]}}